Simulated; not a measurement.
{"formula": "Y[B(OH)4](SO4)·2H2O", "space_group": "P-1", "property": "Bader charges", "method": {"name": "r²SCAN+rVV10, with Bader's analysis of the density", "program": "our DFT code", "known_error": "In our tests on over 100 crystals, our DFT code's and VASP's mean charges of an element differed by 0.01 e in the median, and by about 0.3 e at most, in perchlorates, where our DFT code's match a calculation with all the electrons."}, "notes": ["Sites are numbered by element in the order of the structure's list, and are given only where an element's atoms differ by 0.05 e or more.", "A Bader charge is not an oxidation state: in a salt it's usually smaller, and in an alloy it also counts how the atoms share the space.", "Our own script averages the atoms' charges, and gives any maximum of the density on a bond between two like atoms of a non-metal or metalloid to those atoms.", "The remaining notes are on the crystal's structure and ground state.", "The gap in r²SCAN+rVV10 is typically 20 to 30% too narrow, by our tests."], "values": {"mean_charges_e": {"Y": 2.38, "H": 0.64, "B": 2.44, "S": 4.12, "O": -1.4}, "charges_of_unlike_sites_e": {"O1": -1.44, "O2": -1.45, "O3": -1.45, "O4": -1.44, "O5": -1.28, "O6": -1.24, "O7": -1.45, "O8": -1.42, "O9": -1.43, "O10": -1.45}, "mean_basin_volumes_Å3": {"Y": 11.9, "H": 1.8, "B": 1.1, "S": 3.5, "O": 16.1}}, "structure": {"cell": {"a": 5.919, "b": 6.806, "c": 9.979, "alpha": 80.08, "beta": 76.42, "gamma": 88.35}, "sites": [["Y", "2i", 0.0824, 0.3206, 0.2805], ["H", "2i", 0.1838, 0.8024, 0.1169], ["H", "2i", 0.2152, 0.7347, 0.9125], ["H", "2i", 0.2386, 0.4085, 0.962], ["H", "2i", 0.2659, 0.0034, 0.0191], ["H", "2i", 0.4165, 0.7181, 0.5203], ["H", "2i", 0.428, 0.2674, 0.0135], ["H", "2i", 0.4694, 0.6192, 0.2878], ["H", "2i", 0.5012, 0.0365, 0.302], ["B", "2i", 0.4139, 0.6628, 0.7307], ["S", "2i", 0.127, 0.2018, 0.6504], ["O", "2i", 0.016, 0.34, 0.7463], ["O", "2i", 0.0189, 0.0041, 0.7095], ["O", "2i", 0.0834, 0.2724, 0.5114], ["O", "2i", 0.2054, 0.638, 0.8508], ["O", "2i", 0.2633, 0.3018, 0.0375], ["O", "2i", 0.2877, 0.8604, 0.0279], ["O", "2i", 0.3112, 0.6743, 0.6108], ["O", "2i", 0.3797, 0.1934, 0.643], ["O", "2i", 0.4246, 0.5033, 0.2549], ["O", "2i", 0.441, 0.1671, 0.2713]], "relaxed_in": "r²SCAN+rVV10", "starting_structure": "a calculated one from the Open Quantum Materials Database"}, "ground_state": {"method": "r²SCAN+rVV10", "program": "our DFT code", "energy_above_hull_meV_per_atom": 0, "magnetic_order": "none"}, "run_times": {"this_property": ["Our DFT code, r²SCAN+rVV10 single point with Bader charges (42 atoms, 120 k-points): 56 s on 16 vCPUs (Intel Xeon)."]}}